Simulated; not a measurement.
{"material": "amorphous SiO₂/largely crystalline HfO₂ with an oxide layer of 75% Mo and 25% V", "family": "dipole layers between amorphous silica and largely crystalline hafnia", "design": {"dopant": "V", "codopant": "Mo", "share": 75}, "added_cations_1e14_per_cm2": {"Mo": 5.44, "V": 1.81}, "method": "Learned potentials made this structure. NEP89 quenched the two films, and PET-MAD relaxed them, and then, with every mass set to 25 u, melted the middle of the stack at 5000 K, held it at 3200 K for 4.5 ps, cooled it to 1400 K in 9 ps and then to 100 K, and relaxed it. r²SCAN at 500 eV (PAW, Γ point, dipole correction) then relaxed it for up to 12 steps, towards 0.12 eV/Å. Atoms tagged 0 stayed where the potentials put them, and those tagged 2 moved as one body. The undoped stacks' and crystalline oxides' values were calculated beforehand in the DFT code, with the same PAW files. A threshold shift is the vacuum step of a blank, which is the same stack with a layer of HfO₂, less this stack's.", "check_against_measurements": "This method missed its check: for six elements, differences between mean shifts were 0.32 V off, where 0.25 was allowed and predicting no change gives 0.44. That supports a large change's direction, and not its size. The other quantities are unchecked. No measured shift was compared for Mo. No measured shift was compared for V.", "limits": "There is no silicon channel, gate metal or fixed charge, and the layer was put at the interface by hand. The potentials have no explicit long-range electrostatics. PET-MAD's energies favour large dipoles more than r²SCAN's do, so it probably exaggerates differences between layers. The slab's free faces can set its gap. The melt's height is fixed by an assumed volume for each oxide, which the added thickness mostly repeats.", "note": "This is one small glass. Its step scatters from glass to glass by 0.6 to 1.2 V, depending on the layer, so only the mean of many is a prediction. A state's shares are as the DFT code divides it among the atoms, and another division would give other shares.", "zero_of_the_shifts": "The blank only adds HfO₂ to HfO₂, which should shift nothing, yet its vacuum step lies 0.26 ± 0.05 V from that of the stack with no layer, for an unknown cause. So the zero of these shifts is unsure by about that much, and those from the blank were mostly more negative than the measured ones. This layer's mean shift is negative from the blank and positive from the stack with no layer, so the calculation doesn't show which way it moves a threshold.", "threshold_shift_of_all_cells_V": {"mean": -0.216, "standard_error": 0.086, "cells": 121, "mean_from_the_stack_with_no_layer": 0.033}, "r2SCAN": {"vacuum_step_hafnia_less_silica_eV": -0.355, "slab_gap_eV": 1.409, "highest_filled_state_shares": {"Si": 0.0, "O": 0.96, "Hf": 0.04, "Mo": 0.0, "V": 0.0}, "lowest_empty_state_shares": {"Si": 0.01, "O": 0.38, "Hf": 0.01, "Mo": 0.57, "V": 0.03}, "threshold_shift_V": -1.428, "largest_force_left_eV_per_angstrom": 0.092, "dopants": {"Mo": {"effective_coordination_number": 4.08, "oxygen_bond_angstrom": 1.791, "share_of_its_oxygens_on_Si": 0.2, "share_of_its_oxygens_on_Hf": 0.56}, "V": {"effective_coordination_number": 4.0, "oxygen_bond_angstrom": 1.736, "share_of_its_oxygens_on_Si": 0.0, "share_of_its_oxygens_on_Hf": 1.0}}, "Si_O_Si_bridges": 43, "oxygens_on_one_Si": 10, "O_O_bonds": 0}, "structure_from_the_learned_potentials": {"cell_angstrom": [10.5, 10.5, 31.0], "elements": "Si Si Si O O Si O Si O O O O O Si O Si O Si O O O Si O O Si O O O O O Si Si Si O Si Si O Si O O O O Si O Si O O O O O Si Si O O O Si Si O O O Si O O Si O O O O O O O O O O Hf O Hf Hf Hf O O Hf O O O O O O Hf Hf O Hf Hf O O Hf Hf O O Hf Hf Hf O O O Hf O Hf O Hf Hf O O O O O Hf O O Hf O O O O O O O O O O Hf O O O O O Hf O O Hf O O O Hf O O O Mo V O O O O Mo O O O V O O O O Mo O O O Mo O O Mo Mo O O O O", "tags": "0111111110000101010111011111001000110011111001111100000000010000100101112111222211211221122121221212212121112212111211221111212112112221212222211111111111111111111111111111111", "positions_angstrom": [[6.223, 4.49, 6.705], [5.944, 4.302, 9.794], [8.428, 2.718, 10.754], [3.388, 2.438, 12.725], [4.695, 9.827, 12.541], [1.327, 5.441, 10.682], [0.976, 5.078, 9.173], [6.864, 9.832, 14.566], [10.468, 5.488, 11.589], [4.187, 0.811, 6.055], [7.568, 8.087, 6.156], [6.368, 3.982, 8.233], [7.666, 4.291, 5.957], [3.337, 6.09, 13.861], [9.73, 7.758, 7.637], [5.493, 0.454, 11.69], [4.166, 2.169, 8.249], [9.264, 0.949, 13.193], [9.373, 4.705, 7.892], [8.681, 2.137, 12.243], [5.664, 0.384, 14.938], [0.739, 9.334, 12.496], [4.89, 8.663, 6.51], [2.499, 1.268, 19.677], [5.217, 8.298, 12.703], [5.386, 5.823, 9.752], [5.766, 7.837, 11.256], [6.818, 10.344, 10.97], [3.679, 10.112, 8.348], [10.27, 10.38, 7.365], [7.455, 0.13, 9.487], [9.988, 9.17, 8.379], [6.169, 7.696, 6.965], [6.127, 0.39, 8.53], [5.286, 7.43, 9.765], [3.64, 3.775, 11.827], [9.416, 6.224, 5.608], [9.2, 7.764, 6.103], [9.82, 3.372, 10.272], [2.234, 4.233, 11.19], [10.254, 0.081, 12.215], [6.434, 8.431, 13.785], [2.149, 8.407, 10.054], [8.571, 9.499, 9.056], [10.389, 3.931, 8.904], [3.737, 8.031, 9.624], [8.182, 1.56, 9.647], [7.268, 3.856, 10.655], [1.813, 6.947, 10.658], [4.005, 7.441, 13.264], [9.216, 4.729, 6.261], [3.746, 9.859, 6.728], [6.428, 7.874, 8.589], [5.076, 3.48, 6.1], [2.205, 9.547, 6.188], [0.645, 10.102, 6.032], [0.906, 2.618, 6.362], [0.977, 9.071, 8.999], [0.717, 1.18, 5.56], [4.74, 3.586, 10.646], [3.995, 2.358, 6.629], [5.842, 6.102, 6.667], [2.51, 2.918, 6.236], [4.596, 0.791, 9.011], [4.408, 0.876, 10.57], [0.59, 2.769, 7.982], [10.373, 3.712, 5.686], [1.948, 9.333, 11.404], [10.183, 8.895, 5.337], [4.373, 6.143, 22.05], [5.771, 1.644, 12.718], [3.952, 4.968, 12.867], [9.854, 4.716, 23.841], [3.154, 6.087, 19.948], [7.722, 7.28, 16.137], [8.441, 7.622, 17.937], [1.104, 0.581, 24.134], [6.353, 8.489, 25.231], [2.849, 3.243, 25.233], [6.353, 9.963, 23.842], [0.681, 7.78, 18.786], [9.938, 9.788, 21.593], [6.353, 1.991, 23.648], [10.478, 0.096, 19.68], [4.316, 8.506, 15.799], [4.601, 1.946, 25.606], [1.103, 1.951, 25.606], [4.782, 0.881, 21.97], [6.8, 1.96, 21.554], [9.853, 3.245, 25.234], [2.854, 9.966, 23.848], [8.194, 6.749, 19.973], [6.35, 3.242, 25.233], [10.205, 6.178, 16.599], [1.103, 7.199, 25.607], [9.856, 8.494, 25.235], [3.005, 0.298, 21.394], [2.854, 1.993, 23.648], [1.067, 5.573, 21.985], [4.603, 0.579, 24.133], [4.601, 5.828, 24.127], [1.021, 0.484, 15.699], [6.356, 7.24, 23.644], [8.144, 0.483, 21.984], [8.099, 1.946, 25.605], [9.558, 9.341, 18.278], [1.724, 6.42, 13.96], [2.358, 7.249, 21.552], [8.104, 7.196, 25.6], [1.102, 5.833, 24.131], [9.912, 4.392, 21.441], [1.099, 4.393, 25.66], [0.296, 2.924, 20.047], [9.621, 3.379, 16.662], [0.701, 8.306, 21.585], [4.602, 4.388, 25.654], [6.758, 1.277, 17.818], [8.809, 8.654, 20.209], [9.859, 1.996, 23.65], [2.854, 8.492, 25.233], [6.55, 1.599, 19.646], [5.162, 0.124, 17.681], [10.218, 1.385, 14.457], [8.281, 3.257, 21.527], [8.101, 4.389, 25.656], [8.45, 0.359, 17.828], [9.856, 9.966, 23.847], [0.77, 1.57, 17.491], [7.553, 5.077, 18.68], [6.352, 4.713, 23.841], [3.779, 6.322, 17.156], [4.781, 3.027, 15.053], [4.604, 7.194, 25.6], [2.852, 7.243, 23.646], [9.864, 7.245, 23.647], [5.326, 3.902, 20.877], [8.102, 5.828, 24.129], [10.471, 9.321, 16.416], [2.85, 4.716, 23.845], [8.103, 0.578, 24.133], [4.605, 9.636, 25.658], [8.102, 9.638, 25.659], [1.105, 9.642, 25.663], [0.742, 7.642, 15.249], [6.513, 3.142, 17.138], [3.275, 8.944, 21.019], [9.578, 4.726, 13.921], [9.488, 6.345, 12.865], [0.883, 1.582, 19.204], [10.315, 7.979, 12.368], [8.559, 5.89, 21.695], [8.066, 10.484, 13.713], [7.749, 2.506, 14.814], [3.953, 9.368, 17.236], [2.865, 1.032, 14.921], [7.939, 6.345, 12.268], [7.358, 9.205, 15.966], [6.438, 4.815, 17.518], [2.042, 5.135, 17.912], [1.065, 0.477, 22.034], [3.839, 5.676, 15.333], [4.016, 8.044, 18.401], [8.716, 3.818, 15.298], [2.369, 10.11, 17.122], [5.95, 6.57, 16.876], [1.188, 9.365, 14.1], [4.408, 1.679, 14.163], [9.223, 7.254, 14.608], [2.027, 7.294, 16.67], [0.613, 6.143, 18.131], [4.836, 5.514, 20.448], [6.178, 6.694, 20.136], [9.987, 5.501, 19.492], [4.846, 4.922, 18.337], [7.549, 5.16, 15.859]]}, "structure_after_r2SCAN": {"cell_angstrom": [10.5, 10.5, 31.0], "elements": "Si Si Si O O Si O Si O O O O O Si O Si O Si O O O Si O O Si O O O O O Si Si Si O Si Si O Si O O O O Si O Si O O O O O Si Si O O O Si Si O O O Si O O Si O O O O O O O O O O Hf O Hf Hf Hf O O Hf O O O O O O Hf Hf O Hf Hf O O Hf Hf O O Hf Hf Hf O O O Hf O Hf O Hf Hf O O O O O Hf O O Hf O O O O O O O O O O Hf O O O O O Hf O O Hf O O O Hf O O O Mo V O O O O Mo O O O V O O O O Mo O O O Mo O O Mo Mo O O O O", "tags": "0111111110000101010111011111001000110011111001111100000000010000100101112111222211211221122121221212212121112212111211221111212112112221212222211111111111111111111111111111111", "positions_angstrom": [[6.223, 4.49, 6.705], [5.993, 4.32, 9.805], [8.477, 2.73, 10.816], [3.618, 2.587, 12.831], [4.731, 9.928, 12.575], [1.368, 5.463, 10.701], [1.032, 5.018, 9.209], [7.18, 9.925, 14.572], [10.501, 5.59, 11.584], [4.187, 0.811, 6.055], [7.568, 8.087, 6.156], [6.368, 3.982, 8.233], [7.666, 4.291, 5.957], [3.633, 6.184, 13.964], [9.73, 7.758, 7.637], [5.54, 0.504, 11.68], [4.166, 2.169, 8.249], [9.568, 1.102, 13.256], [9.373, 4.705, 7.892], [8.852, 2.238, 12.317], [5.961, 0.467, 14.939], [0.97, 9.452, 12.517], [4.89, 8.663, 6.51], [3.12, 1.558, 19.803], [5.381, 8.442, 12.729], [5.474, 5.847, 9.79], [5.765, 7.895, 11.259], [6.824, 10.318, 10.963], [3.679, 10.112, 8.348], [10.27, 10.38, 7.365], [7.462, 0.135, 9.494], [9.988, 9.17, 8.379], [6.169, 7.696, 6.965], [6.127, 0.39, 8.53], [5.312, 7.445, 9.778], [3.755, 3.896, 11.89], [9.416, 6.224, 5.608], [9.2, 7.764, 6.103], [9.84, 3.393, 10.281], [2.3, 4.336, 11.341], [10.528, 0.236, 12.25], [6.7, 8.681, 13.629], [2.194, 8.422, 10.018], [8.571, 9.499, 9.056], [10.389, 3.931, 8.904], [3.768, 8.013, 9.567], [8.2, 1.552, 9.732], [7.301, 3.852, 10.68], [1.844, 6.97, 10.616], [4.28, 7.571, 13.46], [9.216, 4.729, 6.261], [3.746, 9.859, 6.728], [6.428, 7.874, 8.589], [5.076, 3.48, 6.1], [2.205, 9.547, 6.188], [0.645, 10.102, 6.032], [0.906, 2.618, 6.362], [0.977, 9.071, 8.999], [0.717, 1.18, 5.56], [4.762, 3.639, 10.641], [3.995, 2.358, 6.629], [5.842, 6.102, 6.667], [2.51, 2.918, 6.236], [4.596, 0.791, 9.011], [4.448, 0.926, 10.571], [0.59, 2.769, 7.982], [10.373, 3.712, 5.686], [2.107, 9.376, 11.35], [10.183, 8.895, 5.337], [5.148, 6.591, 22.235], [5.962, 1.691, 12.665], [4.164, 5.117, 12.869], [10.589, 5.202, 24.024], [3.776, 6.413, 20.208], [8.376, 7.464, 16.408], [8.968, 8.07, 18.204], [1.84, 1.067, 24.317], [7.089, 8.975, 25.414], [3.585, 3.729, 25.417], [7.089, 10.449, 24.025], [1.335, 8.222, 18.896], [10.65, 10.198, 21.822], [7.088, 2.477, 23.832], [11.037, 0.532, 19.885], [4.833, 8.572, 15.981], [5.337, 2.432, 25.79], [1.839, 2.437, 25.79], [5.484, 1.345, 22.147], [7.498, 2.368, 21.729], [10.589, 3.731, 25.417], [3.59, 10.452, 24.031], [8.806, 7.173, 20.19], [7.086, 3.728, 25.416], [10.621, 6.571, 16.84], [1.839, 7.685, 25.79], [10.592, 8.98, 25.418], [3.722, 0.696, 21.586], [3.589, 2.479, 23.831], [1.766, 6.032, 22.173], [5.339, 1.065, 24.316], [5.336, 6.314, 24.31], [1.372, 0.749, 15.814], [7.092, 7.726, 23.828], [8.863, 0.928, 22.176], [8.835, 2.432, 25.788], [10.166, 9.718, 18.495], [2.024, 6.51, 14.087], [3.09, 7.677, 21.748], [8.84, 7.682, 25.783], [1.838, 6.318, 24.314], [10.596, 4.841, 21.659], [1.835, 4.879, 25.843], [0.995, 3.319, 20.149], [10.24, 3.577, 16.659], [1.459, 8.757, 21.718], [5.337, 4.873, 25.838], [7.288, 1.539, 18.012], [9.504, 9.035, 20.451], [10.595, 2.481, 23.833], [3.59, 8.978, 25.416], [7.206, 1.839, 19.848], [5.716, 0.347, 17.789], [10.564, 1.573, 14.486], [8.985, 3.68, 21.64], [8.837, 4.875, 25.839], [8.968, 0.603, 17.881], [10.591, 10.452, 24.03], [1.297, 1.774, 17.625], [8.152, 5.467, 18.813], [7.088, 5.199, 24.024], [4.344, 6.639, 17.156], [5.191, 3.134, 15.069], [5.34, 7.68, 25.783], [3.588, 7.729, 23.83], [10.6, 7.731, 23.831], [6.022, 4.304, 21.012], [8.838, 6.314, 24.312], [10.942, 9.568, 16.53], [3.586, 5.201, 24.028], [8.839, 1.064, 24.317], [5.341, 10.122, 25.841], [8.837, 10.124, 25.842], [1.841, 10.127, 25.847], [1.16, 7.847, 15.334], [7.033, 3.42, 17.398], [4.052, 9.358, 21.222], [9.874, 4.848, 13.969], [9.712, 6.493, 12.968], [1.513, 1.935, 19.351], [10.517, 8.11, 12.4], [9.229, 6.312, 21.91], [8.414, 10.631, 13.821], [8.137, 2.6, 15.119], [4.474, 9.616, 17.326], [3.187, 1.214, 14.98], [8.116, 6.53, 12.514], [7.722, 9.228, 15.922], [6.99, 5.108, 17.718], [2.618, 5.544, 18.125], [1.78, 0.906, 22.21], [4.206, 5.776, 15.422], [4.41, 8.347, 18.534], [9.149, 3.943, 15.418], [2.909, 10.354, 17.094], [6.509, 6.804, 16.952], [1.492, 9.491, 14.088], [4.727, 1.796, 14.198], [9.66, 7.394, 14.718], [2.502, 7.53, 16.711], [1.207, 6.573, 18.296], [5.483, 5.916, 20.628], [6.796, 7.12, 20.238], [10.614, 5.956, 19.694], [5.401, 5.315, 18.491], [8.116, 5.352, 16.065]]}, "run_times": ["melt and quench of 2 cells with the learned potential PET-MAD, 64 runs (175 atoms): 3,344 to 6,126 s each on 4 vCPUs (AMD EPYC, Intel Xeon).", "r²SCAN relaxation, 128 runs (175 atoms): 108 to 1,922 s each on 16 vCPUs (AMD EPYC, Intel Xeon).", "HSE06 single point, 3 runs (175 atoms): 608 to 1,364 s each on 16 vCPUs (AMD EPYC, Intel Xeon)."]}